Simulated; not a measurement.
{"formula": "WN", "space_group": "Pm-3m", "property": "phonon-limited electrical resistivity", "method": {"name": "Harmonic phonons and their coupling to the electrons by linear response in PBEsol, with spin–orbit coupling, and then the Boltzmann equation, whose result our own script scales to the converged plasma energy", "program": "dft", "known_error": "In our tests on 16 heavy metals it gave 0.6 to 1.3 times the measured resistivities, and typically 0.85 times."}, "notes": ["The mesh of phonons stands for a supercell 12 Å wide. The electrons' smearing of 0.4 eV, with which the phonons were calculated, can hide a weak charge-density wave. For the sums over the Fermi surface, the phonons and their coupling were interpolated onto a much denser mesh.", "The wire is a square one along an edge of the cubic cell, whose walls scatter every electron diffusely. Wires in other directions may differ: in our two tests on cubic metals, they gave up to 7% more in NiAl, and about twice as much in ReO₃.", "In our tests on 19 superconductors, which were without spin–orbit coupling, λ in PBEsol missed the value inferred from experiment by a factor of 1.4 on average.", "It's in PBEsol since we don't run r²SCAN's linear response with spin–orbit coupling."], "caution": "Some of these results are doubtful; see the notes after them.", "structure": {"cell": {"a": 4.101}, "sites": [["W", "3c", 0, 0.5, 0.5], ["N", "3d", 0.5, 0, 0]], "relaxed_in": "r²SCAN", "starting_structure": "a calculated one from the Open Quantum Materials Database"}, "values": {"resistivity_300K_microohm_cm": 18, "resistivity_rise_300K_percent_per_K": 0.4, "resistivity_77K_microohm_cm": 2.4, "resistivity_of_8nm_wire_along_best_of_three_axes_300K_microohm_cm": 33, "current_weighted_mean_free_path_300K_nm": 6.2, "drude_lifetime_300K_fs": 8.7, "electronic_thermal_conductivity_by_wiedemann_franz_300K_W_per_m_K": 40, "plasma_energy_eV": 5.5, "root_mean_square_fermi_speed_1e6_m_per_s": 0.64, "states_of_both_spins_at_fermi_level_per_eV_per_atom": 0.32, "electron_phonon_coupling_lambda": 0.53, "transport_electron_phonon_coupling": 0.55, "phonon_energy_below_which_half_of_the_transport_coupling_lies_meV": 18, "phonon_energy_below_which_half_of_the_resistivity_at_77K_lies_meV": 17}, "ground_state": {"method": "r²SCAN", "program": "dft", "energy_above_hull_meV_per_atom": 0, "magnetic_order": "none"}, "notes_on_the_results": {"notes": ["The values aren't for the structure given, but for the one to which it relaxes again in PBEsol without spin–orbit coupling, where its volume is 1.0% smaller.", "In μΩ cm, the resistivity is 1207 times the transport coupling, λ_tr, over the square of the plasma energy in eV, times 0.89 for how fully 300 K excites the phonons, and times 0.95 for the rest: the current favours the states that scatter least, and the bands change within kT of the Fermi level. The rise with temperature and the value at 77 K are by Ziman's formula, which at 77 K lay 10 to 80% above the full Boltzmann equation in our tests.", "The mean free path isn't scaled to the converged plasma energy, and its convergence with the mesh for the Fermi surface wasn't checked. With an eighth of the points on the mesh for the Fermi surface, the resistivity comes out within 1%, and the wire's differs by under 1%. The full mesh's density of states is within 3% of the converged one. The phonons' own mesh wasn't refined. The phonons were calculated directly at none of the wavevectors that would double the primitive cell, so an instability there could be missed."]}, "run_times": {"this_property": ["PBEsol single point, 2 runs (6 atoms): 2 s (1,372 k-points) and 4 s (128 k-points) on 4 vCPUs.", "PBEsol relaxation (6 atoms, 9×9×9 k-mesh, 5 steps): 7 s on 4 vCPUs (Intel Xeon 6975P-C).", "PBEsol+SOC DFPT electron–phonon coupling with its ground state, Boltzmann resistivity and Eliashberg equations (6 atoms, 9×9×9 k-mesh, 3×3×3 q-mesh, 24×24×24 fine k- and q-mesh): 8.9 min on 60 vCPUs (Intel Xeon).", "Together these used 8.9 vCPU-hours."]}}